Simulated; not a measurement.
{"formula": "Cs4CeO4", "space_group": "C2/m", "property": "refractive index and optical absorption", "method": {"name": "r²SCAN+rVV10 by independent particles, moved to HSE06's gap, without excitons, local fields, phonons or spin–orbit coupling", "program": "dft", "known_error": "In our tests on 54 crystals with direct gaps over 1.2 eV, it missed the refractive index measured below the gap by 3% on average, while Abbe numbers were about a quarter too high, and absorption near the edge was often only half the measured."}, "notes": ["r²SCAN+rVV10 misplaces the f levels of Ce, so the transitions from or to them are unreliable.", "The onsets share the error of HSE06's gap. In our three tests on gaps that end in an empty f level, HSE06 without spin–orbit coupling lay 0 to 1.1 eV above the measured optical gap.", "Coordinates of k are in the reciprocal axes of the conventional cell.", "The remaining notes are on the crystal's structure and ground state.", "The gap in r²SCAN+rVV10 is typically 20 to 30% too narrow, by our tests."], "caution": "Some of these results are doubtful; see the notes after them.", "values": {"refractive_index_at_long_wavelengths": 1.95, "electronic_permittivity": 3.8, "refractive_index_at_589_nm": 2.01, "refractive_index_at_589_nm_by_polarisation": {"at 12° from a": 1.96, "along b": 2.01, "at 43° from c": 2.06}, "birefringence_at_long_wavelengths": 0.09, "birefringence_at_589_nm": 0.101, "abbe_number": 21, "onset_of_direct_absorption_at_1_per_μm_eV": 4.02, "onset_above_band_gap_eV": 0.55, "onset_of_direct_absorption_at_10_per_μm_eV": 4.25, "direct_absorption_at_589_nm_per_μm": 0, "efficiency_of_an_ideal_solar_cell_0.5_μm_thick_by_direct_absorption_percent": 0.1}, "structure": {"cell": {"a": 13.613, "b": 3.752, "c": 9.949, "beta": 121.12}, "sites": [["Cs", "4i", 0.2045, 0, 0.8049], ["Cs", "4i", 0.4012, 0, 0.6102], ["Ce", "2a", 0, 0, 0], ["O", "4i", 0.1514, 0, 0.2378], ["O", "4i", 0.4273, 0, 0.0682]], "relaxed_in": "r²SCAN+rVV10", "starting_structure": "a calculated one from the Alexandria database"}, "ground_state": {"method": "r²SCAN+rVV10", "program": "dft", "energy_above_hull_meV_per_atom": 0, "magnetic_order": "none"}, "notes_on_the_results": {"notes": ["Every transition is moved up by 1.21 eV, which makes the least direct gap 3.75 eV, as in HSE06. The band gap in HSE06 is 3.47 eV, and without phonons nothing is absorbed between the two.", "The transition across r²SCAN+rVV10's least direct gap, at the zone-boundary point k = (0, 0, 0.5), is forbidden or nearly so: its Kane energy 2|p|²/m is under 0.01 eV. The first transition at that point whose mean Kane energy is 1 eV or more lies 2.22 eV higher.", "Some polarisation reaches 1 per μm at 3.99 eV, and at 4.09 eV all of them do, a spread of 0.10 eV. The first polarisation lies along b and the last at 45° from c, 90° apart.", "Up to 11 eV, the mean ε₂, smoothed by 0.1 eV, has peaks of 3.8 at 5.0 eV, 3.6 at 5.8 eV and 3.3 at 9.3 eV.", "Spin–orbit coupling, which is left out, narrows the band gap by 0.07 eV, and may move the onsets by as much.", "The remaining notes are on the crystal's structure and ground state.", "The crystal's strongest bonds, judged by their lengths, formed layers before its relaxation, and now form a three-dimensional network."]}, "run_times": {"this_property": ["HSE06 single point with band energies (9 atoms, 54 k-points, bands at 7 k-points): 95 s on 16 vCPUs (Intel Xeon).", "r²SCAN+rVV10 single point with independent-particle optics (9 atoms, 80 k-points, 20-point k-mesh for the optics, 89 bands, k·p interpolation between the k-points): 43 s on 4 vCPUs (Intel Xeon).", "r²SCAN+rVV10 single point with independent-particle optics (9 atoms, 80 k-points, 1 k-point for the optics, 31 empty bands): 34 s on 4 vCPUs (Intel Xeon).", "Together these used 30 vCPU-minutes."]}}